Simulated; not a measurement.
{"formula": "BaCuP2O7", "space_group": "P-1", "property": "core-level binding energy in X-ray photoemission", "of": {"line": "P 2p3/2"}, "method": {"name": "HSE06 without the valence electrons' spin–orbit coupling, with a core electron taken out of one atom in a supercell of 88 atoms, and the valence electrons relaxed (ΔSCF)", "program": "dft", "known_error": "In our tests without moments, this calculation in HSE06 missed 25 measured lines of B to Ti by 0.45 eV on average, mostly on the low side."}, "notes": ["The spins were started in the crystal's antiferromagnetic order.", "Counted from the valence band's top, an energy tells as much of that top as of the atom's charge, and a spectrum that is counted from the Fermi level would lie higher.", "The sites of P are numbered as the structure lists them, and a value without a site is the mean over its atoms.", "The energies are the calculation's own, with no measured line to set their scale. In the supercell, the DFT code's search for a lower state of the electrons was off. Satellites, vibrations and surfaces are left out.", "The remaining notes are on the crystal's structure and ground state.", "r²SCAN can choose the wrong magnetic order, or give one to a crystal that really has none."], "caution": "The crystal's structure or ground state is in some doubt; see the notes after the results.", "values": {"binding_energy_from_the_valence_band_top_eV": 130.24, "binding_energy_from_the_valence_band_top_by_site_eV": {"P1": 130.17, "P2": 130.31}, "counted_from": "the valence band's top"}, "structure": {"cell": {"a": 5.225, "b": 7.424, "c": 7.598, "alpha": 103.07, "beta": 91.39, "gamma": 95.76}, "sites": [["Ba", "2i", 0.1943, 0.2764, 0.4267], ["Cu", "2i", 0.18, 0.1441, 0.9017], ["P", "2i", 0.2886, 0.6885, 0.902], ["P", "2i", 0.3108, 0.7662, 0.283], ["O", "2i", 0.0874, 0.888, 0.295], ["O", "2i", 0.0911, 0.8326, 0.9163], ["O", "2i", 0.2183, 0.5234, 0.75], ["O", "2i", 0.274, 0.6205, 0.0898], ["O", "2i", 0.2986, 0.6563, 0.4275], ["O", "2i", 0.4279, 0.1189, 0.711], ["O", "2i", 0.4365, 0.2191, 0.1012]], "relaxed_in": "r²SCAN", "starting_structure": "a measured one from the Crystallography Open Database"}, "ground_state": {"method": "r²SCAN", "program": "dft", "energy_above_hull_meV_per_atom": 0, "magnetic_order": "antiferromagnetic"}, "notes_on_the_results": {"notes": ["The same calculation in plain r²SCAN gives a mean of 133.32 eV. Part of that difference is the core's own, and alike in all of the element's crystals.", "The hole leaves the supercell charged. The DFT code adds 0.60 eV for its periodic images, with the electrons' permittivity of 2.9 to 3.6 that it gives in PBEsol+U.", "The remaining notes are on the crystal's structure and ground state.", "Without a U, the gap in r²SCAN of a compound with moments on an open d shell can be several times too narrow."]}, "run_times": {"this_property": ["HSE06 single point (44 atoms, 16 k-points, spin-polarised): 80 s on 16 vCPUs (AMD EPYC).", "PBEsol+U DFPT permittivity and Born charges with their ground state (44 atoms, 36 k-points, further k-points of its own for the field's response, spin-polarised): 2.9 min on 16 vCPUs (AMD EPYC).", "pydefect, image-charge correction: 1 s on 4 vCPUs (Intel Xeon).", "HSE06 ΔSCF core-level binding energy from a ground state and a core-hole run, 2 runs (88 atoms, 8 k-points, spin-polarised): 64 to 70 min each on 32 vCPUs (Intel Xeon).", "r²SCAN single point (44 atoms, 16 k-points, spin-polarised): 15 s on 16 vCPUs (AMD EPYC).", "r²SCAN ΔSCF core-level binding energy from a ground state and a core-hole run, 2 runs (88 atoms, 8 k-points, spin-polarised): 3.4 to 5.0 min each on 16 vCPUs (AMD EPYC).", "Together these used 75 vCPU-hours."]}}